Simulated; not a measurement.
{"formula": "CuCr2O6", "space_group": "P-1", "property": "electric field gradients and quadrupole couplings", "method": {"name": "r²SCAN+U (U = 3 eV on Cu and 1 eV on Cr)", "program": "dft", "known_error": "In our tests on 74 crystals, none a known magnet or with a U, 83 quadrupole couplings lay typically 10% from the measured ones, but small ones can be far off, and in four salts with nearly degenerate d orbitals Fe's Mössbauer splittings were mostly 1.6 to 3 times too large."}, "notes": ["The gradients are for atoms at rest. Vzz is the tensor's principal value of largest size. A coupling is the size of eQVzz/h, for the isotope's tabulated quadrupole moment Q (Stone, IAEA, INDC(NDS)-0833, 2021). A site's number counts its element's sites in the structure's order.", "The gradients are those of the magnetic state, whose order, uneven filling of the orbitals or slight distortion can give a site a gradient or an asymmetry that the structure's symmetry forbids. Where it makes a site's atoms differ, the largest is given. An NQR line leaves out the hyperfine field of that order, which would split it.", "The remaining notes are on the crystal's structure and ground state.", "In our tests on ten oxides and oxychlorides of divalent Cu, the gap in r²SCAN with a U missed measured ones by 0.4 eV on average, and was from 1.0 too narrow to 0.4 too wide.", "r²SCAN+U can choose the wrong magnetic order, or give one to a crystal that really has none."], "caution": "Some of these results are doubtful; see the notes after them.", "values": {"sites": {"Cu": {"Vzz_1e21_V_per_m2": -11.8, "asymmetry": 0.65, "Vzz_axis": "at 80° to its shortest bond (to O)", "isotope": "63Cu", "quadrupole_coupling_size_MHz": 63.0, "highest_NQR_line_MHz": 33.6}, "Cr": {"Vzz_1e21_V_per_m2": -6.24, "asymmetry": 0.95, "isotope": "53Cr", "quadrupole_coupling_size_MHz": 22.6, "highest_NQR_line_MHz": 12.9}, "O1": {"Vzz_1e21_V_per_m2": -4.18, "asymmetry": 0.28, "isotope": "17O", "quadrupole_coupling_size_MHz": 2.59, "highest_NQR_line_MHz": 0.764}, "O2": {"Vzz_1e21_V_per_m2": -6.23, "asymmetry": 0.41, "isotope": "17O", "quadrupole_coupling_size_MHz": 3.85, "highest_NQR_line_MHz": 1.12}, "O3": {"Vzz_1e21_V_per_m2": 4.79, "asymmetry": 0.41, "isotope": "17O", "quadrupole_coupling_size_MHz": 2.97, "highest_NQR_line_MHz": 0.864}}}, "structure": {"cell": {"a": 3.656, "b": 5.006, "c": 6.4, "alpha": 77.82, "beta": 86.59, "gamma": 74.23}, "sites": [["Cu", "1a", 0, 0, 0], ["Cr", "2i", 0.214, 0.529, 0.6777], ["O", "2i", 0.1003, 0.8343, 0.7425], ["O", "2i", 0.2557, 0.516, 0.3854], ["O", "2i", 0.3098, 0.252, 0.8844]], "relaxed_in": "r²SCAN+U (U = 3 eV on Cu and 1 eV on Cr)", "starting_structure": "a guess, made by putting other elements into another crystal's structure, and relaxing or resizing it with learned potentials"}, "ground_state": {"method": "r²SCAN+U", "program": "dft", "energy_above_hull_meV_per_atom": 88, "magnetic_order": "antiferromagnetic", "kind_of_order_is_decided_in_this_method": false}, "notes_on_the_results": {"notes": ["By Löwdin's projections, Cu's d orbitals hold 9.27 electrons, and dxy + dx²−y² − (dxz + dyz)/2 − dz² is −0.57, with z along the axis of Vzz. These counts move charge from anions to cations, so they compare only between sites with like neighbours, and to about 0.03 electron. A positive imbalance makes Vzz more positive, but uneven p orbitals, which aren't counted, often outweigh it.", "Where the asymmetry is near 1, Vzz's sign and axis say little.", "The remaining notes are on the crystal's structure and ground state.", "The magnetic order is undecided, since the lowest states are too close to rank with confidence.", "The electrons with a U may settle in several states, and this is the lowest that a search found in this cell."]}, "run_times": {"this_property": ["r²SCAN+U single point with electric field gradients (18 atoms, 180 k-points, spin-polarised): 49 s on 16 vCPUs (AMD EPYC).", "r²SCAN+U single point (18 atoms, 180 k-points, spin-polarised): 60 s on 16 vCPUs (AMD EPYC).", "Together these used 29 vCPU-minutes."]}}